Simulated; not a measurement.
{"formula": "Ca2AlWO6", "space_group": "P2_1/c", "property": "refractive index and optical absorption", "method": {"name": "r²SCAN+U by independent particles, moved to HSE06's gap, without excitons, local fields, phonons or spin–orbit coupling", "program": "dft", "known_error": "We have no test on magnets, and in our tests on 54 other crystals with direct gaps over 1.2 eV, it missed the refractive index measured below the gap by 3% on average."}, "notes": ["Those differ slightly, which adds to the error of any difference between the runs, and can by itself fail a check.", "In a magnet one shift for all transitions is crude, and those within an ion's own shell, which colour many such crystals, are missing. If p, d or f levels of W form a band edge, spin–orbit coupling mixes them, which can brighten a weak or forbidden transition, though not one that parity forbids.", "Spin–orbit coupling, which is left out, may change the gap and this spectrum.", "The onsets share the error of HSE06's gap. In our one test on a magnet of a 4d or 5d metal HSE06's gap was about 2 eV wider than the measured one, and in 44 magnetic insulators of 3d metals it missed by 0.7 eV on average.", "Coordinates of k are in the reciprocal axes of the conventional cell.", "The remaining notes are on the crystal's structure and ground state.", "The gap in r²SCAN+U may be too narrow, but a U on Mo or W can also open a gap in a crystal that is really a metal.", "The magnetic orders were compared without spin–orbit coupling, which is strong on W, and can change which is lowest.", "r²SCAN+U can choose the wrong magnetic order, or give one to a crystal that really has none.", "A U can give moments to a compound with one d electron that really has none, as it does the metal SrVO₃, and VO₂, whose ions really pair."], "caution": "Some of these results are doubtful; see the notes after them.", "values": {"refractive_index_at_long_wavelengths": 2.15, "electronic_permittivity": 4.6, "refractive_index_at_589_nm": 1.84, "refractive_index_at_589_nm_by_polarisation": {"at 48° from c": 1.73, "at 13° from a": 1.89, "along b": 1.92}, "birefringence_at_long_wavelengths": 0.03, "birefringence_at_589_nm": 0.184, "abbe_number": null, "onset_of_direct_absorption_at_1_per_μm_eV": 1.7, "onset_above_band_gap_eV": 0.26, "onset_of_direct_absorption_at_10_per_μm_eV": 1.92, "direct_absorption_at_589_nm_per_μm": 7.8, "efficiency_of_an_ideal_solar_cell_0.5_μm_thick_by_direct_absorption_percent": 15.4}, "structure": {"cell": {"a": 5.32, "b": 5.406, "c": 9.332, "beta": 125.11}, "sites": [["Ca", "4e", 0.2464, 0.0393, 0.7516], ["Al", "2a", 0, 0, 0], ["W", "2d", 0.5, 0, 0.5], ["O", "4e", 0.1784, 0.2089, 0.4655], ["O", "4e", 0.2433, 0.7024, 0.4607], ["O", "4e", 0.3151, 0.0175, 0.243]], "relaxed_in": "r²SCAN+U (U = 3 eV on W)", "starting_structure": "a calculated one from the Alexandria database"}, "ground_state": {"method": "r²SCAN+U", "program": "dft", "energy_above_hull_meV_per_atom": 26, "magnetic_order": "ferromagnetic"}, "notes_on_the_results": {"notes": ["Every transition is moved up by 0.05 eV, which makes the least direct gap 1.48 eV, as in HSE06. The band gap in HSE06 is 1.45 eV, and without phonons nothing is absorbed between the two.", "The transition across r²SCAN+U's least direct gap, at a point near k = (0.05, 0, 0.39), is weak: its Kane energy 2|p|²/m is 0.02 eV, as a mean over polarisations. That is summed over the 2 transitions within about 0.03 eV of the lowest. The first transition at that point whose mean Kane energy is 1 eV or more lies 2.92 eV higher.", "The polarisations' onsets lie close together: their spread, from where one reaches 1 per μm to where all do, is 0.03 eV.", "Up to 8 eV, the mean ε₂, smoothed, has peaks of 2.0 at 2.0 eV and 5.2 at 5.1 eV.", "Light of 589 nm lies above the direct gap, so the index there is the real part of a complex one, which we haven't tested and which can change fast with the wavelength. The mean index doesn't rise from 656 nm to 486, where it is 2.48 and 2.09, so it has no Abbe number.", "Sunlight (AM1.5G) offers 31.0 mA/cm² above the band gap of 1.45 eV, of which a film 500 nm thick on a mirror, with no reflection at its front, absorbs 14.9. With only the radiative loss of a perfect absorber with that gap, a film's efficiency would be 15.4%.", "HSE06 can hold up moments and open a false gap in a compound of a 4d or 5d metal that is really a metal, as many ruthenates and molybdates are.", "The remaining notes are on the crystal's structure and ground state.", "The lowest calculated mixture of competing phases rests on the fitted energy of W, with which that metal's compounds are usually off by 0.1 eV for each of its atoms, and seldom by over 0.3. Alloys and other metal-rich compounds of W are left out in r²SCAN+U, and one of them might lower the mixture."]}, "run_times": {"this_property": ["HSE06 single point with band energies (20 atoms, 36 k-points, bands at 9 k-points, spin-polarised): 97 s on 16 vCPUs (AMD EPYC).", "PBEsol+U single point, 2 runs (20 atoms, 12 k-points, spin-polarised): 8 to 9 s each on 4 vCPUs (AMD EPYC).", "PBEsol+U search for the lowest filling of the orbitals (20 atoms, 12 k-points, spin-polarised, light settings): 80 s on 4 vCPUs (AMD EPYC).", "HSE06 single point with band energies (20 atoms, 36 k-points, bands at 9 k-points, spin-polarised): 5.0 min on 16 vCPUs (AMD EPYC).", "r²SCAN+U single point with independent-particle optics, 2 runs (20 atoms, 192 k-points, spin-polarised): 51 s (1 k-point for the optics, 55 empty bands) and 17 min (82 empty bands) on 16 vCPUs (AMD EPYC).", "Together these used 6.5 vCPU-hours."]}}